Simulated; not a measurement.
{"formula": "Ba2CaPuO6", "space_group": "C2/m", "property": "magnetic ground state among collinear orders", "method": {"name": "r²SCAN+U (U = 1 eV on Pu)", "program": "dft", "known_error": "Our tests don't give its error for the magnetic order of a compound of Np or Pu, and it can choose the wrong order, or give one to a crystal that really has none."}, "notes": ["The moments are spins alone, and a site's is that within a sphere whose radius is about 0.4 of its atom's shortest bond.", "A label such as O2 counts that element's sites, in the structure's order.", "The values with spin–orbit coupling rest on a further run, with no atom moved and the spins started along c. All the others leave it out. A small change in an actinide's spin doesn't show that the coupling matters little.", "The moments on plutonium are the spins alone, without the orbital moment, which opposes the spin and is usually as large or larger. The real moments on plutonium, and their order, may be quite different, or they may vanish."], "caution": "Some of these results are doubtful; see the notes after them.", "structure": {"cell": {"a": 10.586, "b": 6.067, "c": 6.169, "beta": 125.64}, "sites": [["Ba", "4i", 0.2509, 0, 0.7564], ["Ca", "2a", 0, 0, 0], ["Pu", "2d", 0, 0.5, 0.5], ["O", "4i", 0.2652, 0, 0.3343], ["O", "8j", 0.0391, 0.2629, 0.7736]], "relaxed_in": "r²SCAN+U (U = 1 eV on Pu)", "starting_structure": "a calculated one from the Alexandria database"}, "values": {"magnetic_order": "antiferromagnetic", "kind_of_order_is_decided_in_this_method": true, "net_moment_μB_per_formula_unit": 0.0, "site_moments_μB": {"Pu": [2.12, -2.12], "O2": [0.08, -0.08], "O1": [0.08, -0.08]}, "with_spin_orbit": {"sizes_of_spin_moments_μB": {"Pu": 0.03}}, "without_it_on_the_same_k_points": {"sizes_of_spin_moments_μB": {"Pu": 2.12}}, "list_of_orders": [{"order": "the ground state's order (spins opposed in none of the Pu–Pu pairs at 6.07 Å, half at 6.10 Å and all at 6.17 Å)", "energy_meV_per_magnetic_atom": -1.2}, {"order": "spins opposed in all of the Pu–Pu pairs at 6.07 Å, half at 6.10 Å and none at 6.17 Å", "energy_meV_per_magnetic_atom": -0.6}, {"order": "parallel spins", "energy_meV_per_magnetic_atom": 0}, {"order": "spins opposed in none of the Pu–Pu pairs at 6.07 Å, all at 6.10 Å and none at 6.17 Å", "energy_meV_per_magnetic_atom": 0.3}]}, "ground_state": {"method": "r²SCAN+U", "program": "dft", "energy_above_hull_meV_per_atom": 0}, "notes_on_the_results": {"notes": ["A run with spin–orbit coupling can settle in several states, so it was started both afresh and from the saved density of a run without the coupling. A further start, from very small moments on Pu, ended 35 meV per Pu atom below the lower of those, which had a gap of 1.22 eV. So that further start gives the values with the coupling. In the state that is given, Pu's spin density nearly cancels within the atom, so its moment may exist only without the coupling. These starts can't rule out a still lower state. Each run that read the density was on the DFT code, and its time includes a repeat of the run that saved it.", "By their coarse meshes of k-points, the list's energies can be several meV off.", "The crystal's relaxation began in space group I4/m with 10 atoms in the primitive cell, and didn't keep that symmetry.", "Spins are parallel out to 6.07 Å, and opposed in half of the Pu–Pu pairs at 6.10 Å and in all at 6.17 Å. The spins form alternating (001) layers, 5.0 Å apart. With its spins parallel, the net moment is 2.00 μB per formula unit, which counts the spin outside the spheres too.", "This is the lowest state found from seven collinear starts. The list's distances and energies, per Pu, are from rougher runs with fewer k-points, on the structure relaxed from parallel spins. With the full k-points, and relaxed only where that promised a gain, this state lies 1.2 meV per Pu below parallel spins. Relaxing this order promised next to no gain, so its structure is the one to which the parallel start relaxed. The list leaves out further states, from +0.4 up.", "The electrons with a U may settle in several states, and this is the lowest that a search found in this cell. The orbitals with a U have less symmetry than the starting structure, and the atoms were free to follow. An order of f orbitals can distort a crystal far more here than it really does. A run that starts from free atoms' orbitals, with high parallel spins, ends instead in a metal. That lies 35 meV per atom above the lowest state that a search of the orbitals finds, with both on a starting guess that a learned potential had relaxed and DFT hadn't."]}}